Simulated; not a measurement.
{"formula": "Pb4Zr3TiO12", "space_group": "Cm", "property": "point defect", "of": {"defect": "O vacancy", "site": ["O", "2a", 0.2031, 0, 0.1003]}, "method": {"name": "DD-RSH-CAM supercell at one k-point, with the atoms held where r²SCAN left them after a search in PBEsol, and corrected for its size", "program": "VASP 6.6.1, with our DFT code for the band gap and the permittivities, and pydefect 0.10.1 for the correction", "known_error": "Seven anion vacancies' levels were 0.2 eV from measured ones on average."}, "notes": ["The remaining notes are on the crystal's structure and ground state.", "In a wide-gap oxide of Ti, V, Nb, Ta, Mo or W, the gap in r²SCAN is typically 0 to 15% below the measured edge of absorption, by our tests.", "With spin–orbit coupling a gap in r²SCAN is usually too narrow, so it needn't be nearer the real one than the gap without."], "caution": "Some of these results are doubtful; see the notes after them.", "values": {"host_band_gap_eV": 4.48, "stable_charges": [2, 0], "further_charges_may_be_stable": true, "transition_levels": [{"charges": "+2/0", "above_valence_band_eV": 3.23, "below_conduction_band_eV": 1.25}]}, "structure": {"cell": {"a": 11.717, "b": 11.62, "c": 4.187, "beta": 91.04}, "sites": [["Pb", "2a", 0, 0, 0], ["Pb", "2a", 0.4882, 0, 0.0007], ["Pb", "4b", 0.2388, 0.2431, 0.9941], ["Zr", "2a", 0.7169, 0, 0.5518], ["Zr", "4b", 0.4684, 0.2524, 0.5506], ["Ti", "2a", 0.2217, 0, 0.5313], ["O", "2a", 0.2031, 0, 0.1003], ["O", "2a", 0.697, 0, 0.0725], ["O", "4b", 0.0772, 0.3811, 0.5991], ["O", "4b", 0.085, 0.1171, 0.6028], ["O", "4b", 0.324, 0.1224, 0.5955], ["O", "4b", 0.3277, 0.3656, 0.5997], ["O", "4b", 0.4475, 0.2468, 0.0699]], "relaxed_in": "r²SCAN", "starting_structure": "a calculated one from the Open Quantum Materials Database"}, "ground_state": {"method": "r²SCAN", "program": "our DFT code", "energy_above_hull_meV_per_atom": 34, "magnetic_order": "none"}, "notes_on_the_results": {"notes": ["The perfect crystal gains by a distortion that a defect or a carrier set off in another calculation, so it is probably unstable at 0 K, and these numbers are for the undistorted form.", "Charges from +2 to 0 were calculated, in a supercell of 80 atoms whose images lie 11.6 Å apart. There, at one mean-value k-point, away from Γ, VASP relaxed seven defect structures with PBEsol, and then, with r²SCAN, the best at each charge that the defect held. A relaxation stops, often at its first step in the second functional, once it is predicted to gain under 4 meV more in the first or 8 meV in the second, and that gain is counted. One that runs out of steps may have up to 50 meV left. The size correction (after Kumagai and Oba) uses a static permittivity of 22 to 71 by axis. Of three sites it is on the one that is lowest at a charge of +2, by 0.12 and 0.47 eV in PBEsol. Its other charges were started only there, and on another site its levels may differ. Of the seven sites that O has, only three were calculated.", "VASP then ran DD-RSH-CAM on three of the defect's structures and on the perfect cell, with the atoms held. Those are the states that were stable in r²SCAN or might become so, and the hybrid hasn't tested any other charge. The valence-band top is the perfect cell's highest level, moved by r²SCAN's step from its k-point to the true top, and the gap of 4.5 eV is DD-RSH-CAM's by our DFT code. These values leave out spin–orbit coupling, which narrows the ground state's gap by 0.25 eV. DD-RSH-CAM's share of exact exchange falls from 100% at short range to 18% at long range, which is the inverse of the crystal's electronic permittivity, and is half way between at 0.4 Å. Where a band edge is made of d levels whose shell isn't full, DD-RSH-CAM's gap can be far too wide: by 1 to 3 eV in the monoxides from MnO to NiO (Liu et al., 2020, J. Phys.: Condens. Matter 32, 015502). In our tests it is 0.7 eV too wide in TiO₂, whose shell is empty, and in LiCoO₂, whose cobalt has no moment, it is 6.5 eV where HSE06 gives 4.2.", "As the Fermi level rises through the gap, the defect's charge goes from +2 to 0. (+2/0) lies 3.23 eV above the valence-band top and 1.25 eV below the conduction-band bottom. It takes more than one electron at once (negative U), and there the charge +1 lies 0.12 eV higher. No negative state was found to be stable in the gap.", "Counting from the valence-band top, the study from r²SCAN's energies, in HSE06's gap of 4.0 eV, has (+2/0) at 2.80 eV. That puts (+2/0) 1.18 eV below HSE06's conduction-band bottom.", "At a charge of +2, its nearest Ti (at first 1.81 Å away) moves about 0.55 Å outwards. At a charge of 0, its nearest Ti (at first 1.81 Å away) moves about 0.35 Å outwards.", "At a charge of +2, DD-RSH-CAM leaves a force of 0.8 eV/Å, net of any in the perfect cell, on an atom, so that state might gain up to some tenths of an eV by relaxing.", "No run was made at a negative charge, since the search stops where PBEsol shows no level of the defect's own for more electrons, so such a state isn't ruled out.", "Another form of this crystal is 3 meV per atom lower, so this one may be unstable to a distortion that this supercell can't hold."]}, "run_times": {"this_property": ["Our DFT code, r²SCAN DFPT permittivity and Born charges with their ground state (20 atoms, 40 k-points, further k-points of its own for the field's response): 20 s on 16 vCPUs (AMD EPYC).", "Our DFT code, RPA@r²SCAN dielectric matrix at one q-point with its ground state (20 atoms, 2 k-points, 1,189 empty bands, 150 eV screening cutoff): 29 s on 16 vCPUs (AMD EPYC).", "Our DFT code, DD-RSH-CAM single point (20 atoms, 24 k-points): 1.7 min on 16 vCPUs (AMD EPYC).", "Our DFT code, DD-RSH-CAM's screened stand-in single point with band energies (20 atoms, 24 k-points, bands at 2 k-points): 2.3 min on 16 vCPUs (AMD EPYC).", "Our DFT code, r²SCAN single point (20 atoms, 40 k-points): 18 s on 4 vCPUs (AMD EPYC).", "Our DFT code, HSE06 single point with band energies (20 atoms, 24 k-points, bands at 2 k-points): 1.7 min on 16 vCPUs (AMD EPYC).", "Our DFT code, r²SCAN single point with band energies (20 atoms, 64 k-points, bands at 4 k-points): 29 s on 4 vCPUs (AMD EPYC).", "Our DFT code, r²SCAN DFPT Γ-point phonons, permittivity and Born charges with their ground state (20 atoms, 40 k-points, further k-points of its own for the field's response): 85 s on 16 vCPUs (AMD EPYC).", "pydefect, finite-size charge corrections, 10 runs: 2 to 3 s each on 4 vCPUs, summing to 25 s.", "Its runs, timed or not, include those on the perfect crystal, and the semilocal search for the defect's structures."]}}